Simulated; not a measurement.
{"formula": "LiCoAs", "space_group": "P4/nmm", "property": "relaxed structure and formation energy", "method": {"name": "r²SCAN", "program": "dft", "known_error": "On magnetic metals in our tests, it missed measured formation enthalpies by 0.08 eV per atom and volumes by 2% on average. Its competing phases and elements may have used any of our builds. Put on one zero, their energies agreed within 0.13 meV per atom in nine of ten, but about one magnetic run in fifty ended in another state."}, "notes": ["A learned potential took the relaxation's first steps, and DFT finished it. No distortion of lower symmetry was looked for, except any that an order of spins or orbitals brings, so the crystal may be unstable against one.", "The hull is built from a list of measured and predicted phases of these elements, in the same method. Most of those were relaxed by a learned potential and then loosely by DFT, which in a few left the potential's cell as it was.", "In our tests the cohesive energies of 22 transition metals missed by 0.4 eV per atom on average, and a compound carries its elements' errors in proportion.", "The states at the Fermi level are averaged over about 0.1 eV.", "The formation energy is relative to bcc Li, ferromagnetic fcc Co (lower in r²SCAN than its usual form) and black As (not its usual form).", "Our list of phases has no other structure of this formula, so none was compared.", "r²SCAN puts the magnetic metals Cr, Fe and Co too low in energy beside many of their compounds, so one that has been made can seem unstable, most of all where that element is among its competing phases. In our tests, the formation energies of CoSb, Co₂P, Zr₂Co, HfCo₂, FeGe, FeSi and Cr₃Si lay about 0.1 to 0.2 eV per atom above measured ones, but those of Pt's alloys with Cr or Fe (CrPt₃, FePt, FePt₃ and Fe₃Pt) lay about as far below.", "r²SCAN can give a metal moments that are too large, or that the real one lacks, and can choose the wrong order."], "caution": "Some of these results are doubtful; see the notes after them.", "structure": {"origin_choice": 2, "cell": {"a": 3.782, "c": 6.019}, "sites": [["Li", "2c", 0.25, 0.25, 0.3297], ["Co", "2a", 0.75, 0.25, 0], ["As", "2c", 0.25, 0.25, 0.7755]], "relaxed_in": "r²SCAN", "before_relaxation": {"source": "a calculated one from the Materials Project", "space_group": "P4/nmm", "origin_choice": 2, "cell": {"a": 3.708, "c": 6.122}, "sites": [["Li", "2c", 0.25, 0.25, 0.3292], ["Co", "2a", 0.75, 0.25, 0], ["As", "2c", 0.25, 0.25, 0.7721]]}}, "values": {"formation_energy_eV_per_atom": -0.466, "energy_above_hull_meV_per_atom": 0, "cohesive_energy_eV_per_atom": 3.52, "band_gap_eV": 0.0, "states_at_fermi_level_per_eV_per_atom": 0.54, "unenhanced_sommerfeld_coefficient_mJ_per_K2_per_mol_of_atoms": 1.26, "density_g_per_cm3": 5.43, "volume_Å3_per_atom": 14.35, "magnetic_order": "antiferromagnetic", "kind_of_order_is_decided_in_this_method": true, "net_moment_μB_per_formula_unit": 0.0, "dimensions_of_bonding": 3, "is_polar": false, "nearest_neighbours_Å": {"Co–As": 2.32, "Li–As": 2.68}, "neighbours": {"Li": "5 As (1 at 2.68 and 4 at 2.75 Å) and 4 Co at 2.74 Å [1 more As at 3.34 Å]", "Co": "4 As at 2.32 Å, 4 Co at 2.67 Å and 4 Li at 2.74 Å [CoAs₄ tetrahedron]", "As": "4 Co at 2.32 Å and 5 Li (1 at 2.68 and 4 at 2.75 Å)"}, "shortest_distances_of_other_pairs_Å": {"Li–Li": 3.37}, "lowest_mixture_of_other_formulas": [{"formula": "Li3As", "space_group": "P6_3/mmc", "share_of_atoms": 0.444, "formation_energy_eV_per_atom": -0.823, "structure_is_from": "the Materials Project"}, {"formula": "CoAs2", "space_group": "P2_1/c", "share_of_atoms": 0.333, "formation_energy_eV_per_atom": -0.277, "structure_is_from": "the Materials Project"}, {"formula": "Co", "share_of_atoms": 0.222}], "energy_above_that_mixture_meV_per_atom": -8}, "notes_on_the_results": {"notes": ["Through its 5 As, Li shares edges with 8 Li and 4 Co, and corners with 4 Li (Li–As–Li 153°) and 12 Co. Through its 4 As, Co shares edges with 4 Li and 4 Co, and corners with 12 Li and 4 Co (Co–As–Co 109°).", "The relaxed crystal is itself among the listed phases, one from the Materials Project, and the Materials Project or the COD lists a sample in its space group.", "In its magnetic order, a distortion strains the crystal by up to 1.2%, which is averaged out in the structure that is given."]}, "run_times": {"relaxation_and_ground_state": ["r²SCAN single point, 8 runs: from 6 s (6 atoms, 500 k-points, light settings) to 17 s (6 atoms, 972 k-points, spin-polarised) on 4 vCPUs (AMD EPYC), summing to 96 s.", "r²SCAN single point, 8 runs (spin-polarised): from 7 s (12 atoms, 250 k-points, light settings) to 15 s (24 atoms, 128 k-points, light settings) on 16 vCPUs (AMD EPYC), summing to 82 s.", "r²SCAN relaxation, 4 runs (spin-polarised): from 10 s (6 atoms, 972 k-points, 4 steps) to 19 s (12 atoms, 250 k-points, 6 steps) on 16 vCPUs (AMD EPYC), summing to 52 s.", "r²SCAN single point (6 atoms, 500 k-points, spin-polarised, light settings): 95 s on 4 vCPUs (AMD EPYC).", "r²SCAN single point with band energies (12 atoms, 600 k-points, bands at 215 k-points, spin-polarised): 24 s on 16 vCPUs (AMD EPYC).", "Together these used 55 vCPU-minutes."]}}